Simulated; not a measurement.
{"film": "amorphous In–Ga–Zn oxide (In:Ga:Zn = 1:3:2)", "defect": "one H in an oxygen vacancy", "method": "Plane-wave PAW DFT in VASP 6.6.1, with the potentials In_d, Ga_d_GW, Zn, O and H, at 450 eV, in a periodic amorphous cell of about 72 metal atoms, made self-consistent at the one k-point (¼, ¼, ¼). Each run begins with a rough one in PBEsol, which in a charged cell gives a BRMIX warning, as it starts from neutral atoms. Every run is a single point at a structure that r²SCAN relaxed in our DFT code, in a cell that a learned potential had quenched. A defect's structure is a minimum from a search about one site. It needn't be the lowest there, nor its charge the stable one. The cell has one defect for about 100 O, and a uniform background cancels any charge. Its O are matched to the perfect film's by the least movement, which also names any vacant site, and a distance from the defect is from the nearest of that site and its H. r²SCAN and LAK are meta-GGAs, and HSE06 is a screened hybrid. A hyperfine coupling, as ESR or ENDOR sees it, is between the cell's one unpaired electron and a nucleus, with the atoms at rest, scalar relativity and no spin–orbit coupling. It has an isotropic (Fermi contact) part and a dipolar one, and its principal values include both. The core's polarisation is included for O, and left out for the metals. The nuclear g-factors are 5.586 for ¹H, −0.758 for ¹⁷O, 1.231 for ¹¹⁵In, 1.344 for ⁶⁹Ga and 0.350 for ⁶⁷Zn, from PySCF's table. An atom's spin is that within its own sphere, so the atoms' spins add up to less than one, and H's small sphere holds only about 37% of a neutral H atom's. The spread is the share of the atoms over which the spin lies, by the participation ratio of their spins' sizes. The pattern's standard deviation is that in field of all the ESR lines together, resolved splittings included, from the couplings of all the cell's In, Ga and H, taken as those isotopes, over all directions, at a g of 2 and in a much greater field. It isn't one line's width, and where one nucleus gives most of it, ESR may see separate lines. In, Ga and Zn count as bonded to O within 2.65, 2.35 and 2.5 Å, and to H within 2.45, 2.2 and 2.25, and H to O within 1.3.", "film's_making": "The film is modelled by 8 cubic, periodic and stoichiometric cells of 168 atoms, with no surface and no hydrogen of their own. A learned potential cooled each from a melt, at 10 K/ps from 1,900 to 700 K, at no pressure. r²SCAN relaxed the cells to zero pressure, though a cube keeps a shear stress of about 1 GPa, and aged them: it put a vacancy (neutral, and +2) or a proton at each O, or a hydride beside each metal atom, relaxed, undid that and relaxed again, and kept any form that was over 0.04 eV lower with no O–O or metal–metal bond. A wider search can still find lower ones. A sputtered or ALD film isn't made so, and its structure may differ.", "known_errors": "Such a form is almost never the stable one, and many sites have none. Of about 2,100, 99% lay over the mean of the two neighbouring charges in HSE06, and a neutral H atom by 1.7 to 3.2 eV. In eight small radicals in r²SCAN, each element's largest principal values were on average within 3% of those of PySCF with all electrons. In another, whose spin lies in a p orbital of O, r²SCAN's isotropic part there was 50% too large, and HSE06's 4%. At a Zn with spin in its d shell, the core's term that is left out can exceed the isotropic coupling. In six defects' cells in r²SCAN, four k-points moved the largest isotropic coupling by at most 3%, though in three the gap closed, so a larger cell, which wasn't tried, might not hold the electron so. LAK's and HSE06's values are at r²SCAN's structure, and would differ at their own. No second code has repeated a film.", "lab_check": "Against the largest principal values at ten nuclei, of interstitial Zn in ZnSe, H in CaF₂, muonium in MgO and the radicals ZnH, GaO and InO, HSE06's median miss was 5%, with eight within 30%, which passes our bars of 15% and three quarters. r²SCAN's was 5%, and LAK's 6%. But the only Ga and In among them, in GaO and InO, were 46 and 68% too small in HSE06, 30 and 44% in r²SCAN, and 10 and 12% in LAK. We found no measured coupling of a vacancy, or in a film.", "series": "Hyperfine couplings: single H atoms in oxygen vacancies in amorphous In–Ga–Zn oxide (In:Ga:Zn = 1:3:2)", "cell": {"name": "cell 1, site 87", "atoms_with_no_defect": "In12 Ga36 Zn24 O96", "side_Å": 12.82, "film's_density_g/cm³": 5.48}, "charge": "0", "hydrogen_is": "H on metal", "metals_about_the_vacant_site_in_the_perfect_film": "In2GaZn", "atoms_within_4_Å_of_the_defect_or_described_below,_by_their_numbers_in_this_cell,_xyz_in_Å": "the vacant site: 1.43 -1.91 -0.39; H 167: 0.00 0.00 0.00; In 3: -1.17 1.19 0.68; In 9: 2.40 -0.45 -1.39; In 8: 2.84 -3.03 0.61; Zn 60: -0.59 -1.77 1.03; Ga 16: 0.54 -3.68 -1.37; O 117: -0.85 -2.64 -0.72; O 134: 1.14 -4.28 0.31; O 166: 1.15 -1.26 2.00; O 153: 0.84 0.48 -2.30; O 139: 2.28 -3.71 -2.11; O 96: -2.12 -0.63 1.49; Ga 22: 1.36 0.59 2.39; O 106: 4.30 -1.43 0.10; O 91: -0.27 1.43 2.59; O 147: 2.21 1.68 1.09; O 76: -0.39 3.02 0.01; O 148: 0.38 -2.19 -3.35; O 142: -1.93 -0.58 -2.56; Zn 69: 0.37 2.35 -2.25; O 125: -3.02 1.20 -0.40; Ga 29: -0.24 -0.45 -3.39; O 123: 3.16 -1.14 -3.29; Ga 44: 1.39 3.24 0.41; Zn 48: 2.29 -2.72 -3.82; Ga 39: -2.69 1.05 -2.21; O 116: 2.73 -3.42 2.68; Ga 42: -2.28 -2.26 -1.84; Ga 37: 1.02 -2.77 3.24; O 118: -0.68 -3.23 2.51; O 140: 4.32 -4.39 0.21; O 110: -1.46 2.21 -2.82; O 98: 1.90 3.13 -1.36; O 131: 4.10 0.87 -1.32; O 156: -0.35 -4.70 -2.63; Ga 18: 5.53 -1.10 1.45", "electrons": "one more than O²⁻, OH⁻, H⁻ and H₂ need", "spin's_spread": {"r²SCAN": 0.039, "LAK": 0.037, "HSE06": 0.033}, "atom_with_the_most_spin_in_its_sphere": {"r²SCAN": "In 9", "LAK": "In 9", "HSE06": "In 9"}, "nuclei,_which_are_any_H_and_the_atoms_with_the_most_spin_or_contact_density": [{"nucleus": "¹H of atom 167", "neighbours_(and_how_many_O_each_metal_has)": "In at 1.80 Å (4 O), Zn at 2.13 Å (4 O); nearest O at 2.49 and 2.62 Å", "spin_in_s,_p_and_d": {"r²SCAN": "0.008 0.000 0.000", "LAK": "0.007 0.000 0.000", "HSE06": "0.006 0.000 0.000"}, "isotropic_coupling_MHz": {"r²SCAN": 31.4, "LAK": 28.0, "HSE06": 23.6}, "principal_values_MHz": {"r²SCAN": [28.5, 29.2, 36.6], "LAK": [25.0, 25.8, 33.2], "HSE06": [20.4, 21.1, 29.2]}}, {"nucleus": "¹¹⁵In of atom 9", "neighbours": "O at 2.02, 2.15, 2.15 and 2.61 Å; nearest metal Ga at 2.94 Å", "from_the_defect_Å": 2.02, "in_the_perfect_film": "O at 2.04, 2.06, 2.11, 2.14 and 2.61 Å; nearest metal Ga at 2.94 Å", "moved_from_there_Å": 0.1, "spin_in_s,_p_and_d": {"r²SCAN": "0.145 0.091 0.001", "LAK": "0.155 0.099 -0.002", "HSE06": "0.164 0.089 0.004"}, "isotropic_coupling_MHz": {"r²SCAN": 4551, "LAK": 4646, "HSE06": 4662}, "principal_values_MHz": {"r²SCAN": [4460, 4464, 4727], "LAK": [4549, 4553, 4836], "HSE06": [4567, 4571, 4848]}}, {"nucleus": "¹⁷O of atom 106", "neighbours_(and_how_many_O_each_metal_has)": "Ga at 1.85 Å (4 O), Ga at 2.13 Å (5 O), In at 2.22 Å (4 O), In at 2.61 Å (4 O)", "from_the_defect_Å": 2.95, "in_the_perfect_film": "Ga at 1.84 Å (4 O), Ga at 2.03 Å (5 O), In at 2.40 Å (5 O), In at 2.61 Å (5 O)", "moved_from_there_Å": 0.06, "spin_in_s,_p_and_d": {"r²SCAN": "0.015 0.064 0.000", "LAK": "0.015 0.068 0.000", "HSE06": "0.016 0.062 0.000"}, "isotropic_coupling_MHz": {"r²SCAN": -134, "LAK": -135, "HSE06": -140}, "principal_values_MHz": {"r²SCAN": [-121, -122, -160], "LAK": [-123, -124, -159], "HSE06": [-126, -128, -166]}}, {"nucleus": "¹⁷O of atom 153", "neighbours_(and_how_many_O_each_metal_has)": "Ga at 1.79 Å (4 O), Zn at 1.93 Å (5 O), In at 2.02 Å (4 O)", "from_the_defect_Å": 2.49, "in_the_perfect_film": "Ga at 1.81 Å (4 O), Zn at 1.94 Å (5 O), In at 2.04 Å (5 O)", "moved_from_there_Å": 0.45, "spin_in_s,_p_and_d": {"r²SCAN": "0.003 0.051 0.000", "LAK": "0.004 0.053 0.000", "HSE06": "0.004 0.050 0.000"}, "isotropic_coupling_MHz": {"r²SCAN": -30.0, "LAK": -32.3, "HSE06": -30.6}, "principal_values_MHz": {"r²SCAN": [-19.6, -19.7, -50.7], "LAK": [-22.2, -22.4, -52.2], "HSE06": [-20.3, -20.4, -50.9]}}, {"nucleus": "¹¹⁵In of atom 8", "neighbours": "O at 2.05, 2.11, 2.13 and 2.22 Å; nearest metal Ga at 3.11 Å", "from_the_defect_Å": 2.06, "in_the_perfect_film": "O at 2.03, 2.08, 2.10, 2.19 and 2.40 Å; nearest metal Ga at 2.93 Å", "moved_from_there_Å": 0.17, "spin_in_s,_p_and_d": {"r²SCAN": "0.025 0.021 0.006", "LAK": "0.023 0.021 0.006", "HSE06": "0.027 0.021 0.006"}, "isotropic_coupling_MHz": {"r²SCAN": 746, "LAK": 638, "HSE06": 762}, "principal_values_MHz": {"r²SCAN": [720, 721, 797], "LAK": [610, 612, 691], "HSE06": [734, 736, 817]}}, {"nucleus": "⁶⁹Ga of atom 18", "neighbours": "O at 1.82, 1.85, 1.85 and 1.92 Å; nearest metal In at 3.01 Å", "from_the_defect_Å": 4.56, "in_the_perfect_film": "O at 1.82, 1.84, 1.86 and 1.92 Å; nearest metal Ga at 3.02 Å", "moved_from_there_Å": 0.06, "spin_in_s,_p_and_d": {"r²SCAN": "0.007 0.008 0.001", "LAK": "0.007 0.008 0.001", "HSE06": "0.006 0.008 0.001"}, "isotropic_coupling_MHz": {"r²SCAN": 131, "LAK": 126, "HSE06": 119}, "principal_values_MHz": {"r²SCAN": [125, 125, 143], "LAK": [119, 120, 138], "HSE06": [113, 113, 131]}}, {"nucleus": "¹¹⁵In of atom 3", "neighbours": "O at 2.10, 2.12, 2.15 and 2.21 Å; H at 1.80 Å; nearest metal Zn at 3.03 Å", "from_the_defect_Å": 1.8, "in_the_perfect_film": "O at 2.06, 2.10, 2.12, 2.16 and 2.32 Å; nearest metal Zn at 2.96 Å", "moved_from_there_Å": 0.69, "spin_in_s,_p_and_d": {"r²SCAN": "0.003 0.007 0.002", "LAK": "0.003 0.007 0.001", "HSE06": "0.003 0.006 0.001"}, "isotropic_coupling_MHz": {"r²SCAN": 88, "LAK": 88, "HSE06": 90}, "principal_values_MHz": {"r²SCAN": [80, 81, 103], "LAK": [80, 80, 102], "HSE06": [83, 84, 104]}}], "ESR_pattern's_standard_deviation_mT": {"whole": {"r²SCAN": 473.5, "LAK": 481.5, "HSE06": 485.0}, "without_the_nucleus_that_adds_most": {"r²SCAN": 77.4, "LAK": 66.4, "HSE06": 79.1}}, "run_times": ["r²SCAN single point with spin, and hyperfine couplings, in VASP (168 atoms): 1,793 s on 16 vCPUs (Intel Xeon).", "LAK single point with spin, and hyperfine couplings, in VASP (168 atoms): 1,491 s on 16 vCPUs (Intel Xeon).", "HSE06 single point with spin, and hyperfine couplings, in VASP (168 atoms): 3,287 s on 32 vCPUs (Intel Xeon)."]}